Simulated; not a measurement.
{"formula": "La6Sb4O12Se3", "space_group": "Fd-3m", "property": "lattice thermal conductivity", "of": {"temperature_K": 300}, "method": {"name": "the phonons' Boltzmann equation with three-phonon, four-phonon and isotope scattering, and wave-like tunnelling between branches, on forces from r²SCAN", "program": "The DFT code, phono3py 4.13 and FourPhonon 1.3, with our own scripts for the force constants", "known_error": "In our test of r²SCAN near 300 K on 7 crystals with such strongly damped phonons, it was typically a factor of 1.4 from the measured value, and mostly too low."}, "notes": ["The crystal is taken as perfectly ordered, and any mixing of its elements on one kind of site, as in a solid solution, would usually lower the conductivity, and greatly if their masses differ widely.", "The conductivity is a mean over directions, for the perfect lattice as it is at 0 K, whether or not that survives to this temperature.", "The force constants were fitted to the forces in 24 randomly displaced supercells, with Born charges found by perturbation theory with r²SCAN.", "The strongest bonds set the cubic forces' share, which says little of a loosely held atom.", "The carriers' medians are weighted by the heat that each mode carries, and that of the free path needn't be the product of the other two. These medians follow whichever modes still carry the heat, so more scattering can raise them.", "Branches are counted from the lowest at each wavevector.", "The phonons' mesh has 125 wavevectors, and a listed mode's share of the heat is that of all its equivalent wavevectors together. The modes nearest Γ also stand for the longer waves that the mesh misses, so their shares, and those of the lowest frequencies, depend on the mesh.", "Tunnelling between branches is in the conductivity, and is left out of the shares of the heat and of the medians.", "An element's sites are numbered in the order in which the structure lists them.", "Wavevectors q are in the reciprocal axes of the conventional cell.", "The values leave out spin–orbit coupling.", "The remaining notes are on the crystal's structure and ground state.", "The gap in r²SCAN is typically 20 to 30% too narrow, by our tests."], "caution": "Some of these results are doubtful; see the notes after them.", "structure": {"origin_choice": 2, "cell": {"a": 15.487}, "sites": [["La", "48f", 0.3247, 0.125, 0.125], ["Sb", "32e", 0.2856, 0.2856, 0.2856], ["O", "96g", 0.0317, 0.0317, 0.8444], ["Se", "8a", 0.125, 0.125, 0.125], ["Se", "16d", 0.5, 0.5, 0.5]], "relaxed_in": "r²SCAN", "starting_structure": "a guess, made by putting other elements into another crystal's structure, and relaxing or resizing it with learned potentials"}, "values": {"conductivity_W_per_m_K": 1.3, "isotopically_pure_conductivity_W_per_m_K": 1.3, "conductivity_in_100_nm_grains_W_per_m_K": 1.1, "frequency_below_which_heat_is_carried_in_100_nm_grains_cm-1": {"50%": 36, "90%": 135}, "percent_of_heat_by_the_lowest_three_branches_in_100_nm_grains": 26, "lattice_thermal_diffusivity_mm2_per_s": 0.66, "isochoric_heat_capacity_MJ_per_m3_K": 1.91, "heat_carriers": {"median_free_path_nm": 23, "median_speed_km_per_s": 2.1, "median_lifetime_ps": 11, "percent_of_heat_capacity_that_carries_half_the_heat": 0.49}, "frequency_below_which_heat_is_carried_cm-1": {"50%": 34, "90%": 119}, "percent_of_heat_by_frequency_cm-1": {"0 to 20": 10, "20 to 40": 55, "40 to 60": 9, "60 to 80": 5, "80 to 100": 5, "100 to 120": 7, "120 to 140": 2, "140 to 160": 1, "160 to 180": 1, "180 to 200": 0, "over 200": 5}, "percent_of_heat_by_branch": {"1": 6, "2": 14, "3": 9, "4": 17, "5": 20, "6": 2, "7 to 150": 33}, "modes_that_carry_the_most_heat": [{"branch": 5, "at": "q = (1/5, 1/5, 1/5)", "equivalent_wavevectors": 8, "frequency_cm-1": 34, "speed_km_per_s": 4.2, "lifetime_ps": 13, "percent_of_heat": 14.2}, {"branch": 4, "at": "q = (2/5, 2/5, 0)", "equivalent_wavevectors": 12, "frequency_cm-1": 30, "speed_km_per_s": 2.4, "lifetime_ps": 20, "percent_of_heat": 8.2}, {"branch": 4, "at": "q = (3/5, 1/5, 1/5)", "equivalent_wavevectors": 24, "frequency_cm-1": 33, "speed_km_per_s": 2.1, "lifetime_ps": 13, "percent_of_heat": 7.3}, {"branch": 5, "at": "q = (2/5, 0, 0)", "equivalent_wavevectors": 6, "frequency_cm-1": 38, "speed_km_per_s": 3.8, "lifetime_ps": 8.2, "percent_of_heat": 5.0}, {"branch": 1, "at": "q = (1/5, 1/5, 1/5)", "equivalent_wavevectors": 8, "frequency_cm-1": 17, "speed_km_per_s": 2.2, "lifetime_ps": 18, "percent_of_heat": 4.8}, {"branch": 2, "at": "q = (1/5, 1/5, 1/5)", "equivalent_wavevectors": 8, "frequency_cm-1": 17, "speed_km_per_s": 2.2, "lifetime_ps": 18, "percent_of_heat": 4.8}, {"branch": 2, "at": "q = (3/5, 1/5, 1/5)", "equivalent_wavevectors": 24, "frequency_cm-1": 31, "speed_km_per_s": 1.7, "lifetime_ps": 12, "percent_of_heat": 4.5}, {"branch": 3, "at": "q = (2/5, 0, 0)", "equivalent_wavevectors": 6, "frequency_cm-1": 20, "speed_km_per_s": 2.2, "lifetime_ps": 18, "percent_of_heat": 3.6}], "heat_capacity_weighted_anharmonic_linewidth_percent_of_frequency": 4.1, "cubic_forces_at_classical_thermal_displacements_percent_of_harmonic": 16, "four_phonon_percent_of_heat_carrying_phonons_scattering": 13, "tunnelling_percent_of_conductivity": 29}, "ground_state": {"method": "r²SCAN", "program": "dft", "energy_above_hull_meV_per_atom": 0, "magnetic_order": "none"}, "notes_on_the_results": {"notes": ["The conductivity would be 15% higher without four-phonon scattering, and 1% lower in the relaxation-time approximation.", "Our own correction for the longest sound waves, which phono3py's mesh samples poorly, gives 13% of the conductivity.", "The grains' walls are taken to scatter every phonon. The conductivity in grains includes 0.36 W/(m K) of tunnelling, which was calculated again with the walls' scattering added to the modes' widths.", "Tunnelling isn't calculated again for the mean values without four-phonon scattering and with one isotope of each element, but is held at 0.36 W/(m K).", "By the fitted force constants, the lowest optical mode at Γ is 15 cm⁻¹, with 92% of its kinetic energy on Se (92% on Se2); and the lowest mode of the waves that double the cell, at L, is 29 cm⁻¹, with 92% of its kinetic energy on Se (92% on Se2). Under 40 cm⁻¹ the fit can be off by tens of cm⁻¹, and can hide a weak instability. A mode can be low because its atoms are heavy, so these shares needn't show which atom is held most loosely.", "At 300 K its phonons are strongly damped. Heat then also shifts their frequencies, which is left out, and can change the value by a third or more.", "A separate calculation of its harmonic spectrum, by frozen waves, found no imaginary mode at its own wavevectors."]}, "run_times": {"this_property": ["Drawing of randomly displaced supercells: 3 s on 4 vCPUs (Intel Xeon).", "r²SCAN single point, 28 runs: from 38 s (200 atoms, 2 k-points) to 4.2 min (250 atoms, 2×2×2 k-mesh) on 16 vCPUs, summing to 44 min.", "r²SCAN DFPT permittivity and Born charges with their ground state (50 atoms, 3×3×3 k-mesh, further k-points of its own for the field's response): 52 s on 16 vCPUs (AMD EPYC).", "phono3py and FourPhonon, phonon Boltzmann transport with three-phonon scattering and randomly sampled four-phonon processes, after a fit of force constants to given forces (50 atoms, 125 three-phonon q-points): 6.1 min on 16 vCPUs (AMD EPYC).", "Together these used 14 vCPU-hours."]}}